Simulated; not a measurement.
{"formula": "Ti3Mn2RuSi3", "space_group": "Amm2", "property": "orbital make-up of the electronic states", "method": {"name": "r²SCAN, with Löwdin's projections of the states", "program": "our DFT code", "known_error": "In our tests on 61 crystals, our DFT code and VASP agreed within 0.05 eV on a centre and 1 point on a share nine times in ten, but another choice of orbitals often changes a share by 10 to 60% of itself, and typically moves a centre by 0.1 eV, or by 0.3 for an early metal's d and 0.7 for a metal's p."}, "notes": ["Our DFT code projects the states on free atoms' orbitals, made orthogonal by Löwdin's method, and our own script averages over energy, so counts and shares are approximate.", "A shell's centre is the mean energy of the middle 80% of its filled states, over all its element's atoms, and its marks are the means around their 10% and 90% points. Its count includes its share of the bonds, so a formally empty shell has one too.", "Energies are from the Fermi level, and states are counted down to −12 eV, or −17 for Ti 3d and Si 3p. A shell may have gaps between its marks, so its centre is a mean and needn't be a level. Weight in a distant band can pull a mark far out, and the centre too.", "Densities of states are of both spins, and are converged to about 5%, except beside narrow peaks and in dips. Those at the Fermi level are averaged over about 0.1 eV, so beside a steep edge they take in its tail.", "The rest of the states lies in shells that aren't named, such as most elements' outer s, or in no orbital, as between the atoms. Most metals' empty p shells aren't projected on, so their neighbours' counts and shares take in part of that weight.", "The remaining notes are on the crystal's structure and ground state.", "r²SCAN can give a metal moments that are too large, or that the real one lacks, and can choose the wrong order."], "structure": {"cell": {"a": 3.369, "b": 11.249, "c": 6.54}, "sites": [["Ti", "2a", 0, 0, 0], ["Ti", "4d", 0, 0.2084, 0.3851], ["Mn", "4e", 0.5, 0.1286, 0.7194], ["Ru", "2b", 0.5, 0, 0.3433], ["Si", "2a", 0, 0, 0.5993], ["Si", "4e", 0.5, 0.1659, 0.091]], "relaxed_in": "r²SCAN", "starting_structure": "a calculated one from the Open Quantum Materials Database"}, "values": {"filled_shells": {"Ti 3d": {"electrons_per_atom": 3.0, "centre_eV": -2.08, "lower_mark_eV": -5.3, "upper_mark_eV": -0.4}, "Mn 3d": {"electrons_per_atom": 5.9, "centre_eV": -2.16, "lower_mark_eV": -4.2, "upper_mark_eV": -0.6}, "Ru 4d": {"electrons_per_atom": 7.5, "centre_eV": -3.05, "lower_mark_eV": -5.4, "upper_mark_eV": -1.0}, "Si 3p": {"electrons_per_atom": 3.1, "centre_eV": -3.66, "lower_mark_eV": -5.7, "upper_mark_eV": -1.5}}, "states_at_the_fermi_level_per_eV_per_atom": 0.48, "mean_states_per_eV_per_atom_in_ranges_from_the_fermi_level": {"−1.5 to 0 eV": 0.72, "−0.3 to 0 eV": 0.52, "0 to 0.3 eV": 0.49, "0 to 1.5 eV": 0.73}, "shares_at_the_fermi_level_percent": {"Ti 3d": 41, "Mn 3d": 33, "Ru 4d": 12, "Si 3p": 8, "the rest": 6}, "states_at_the_fermi_level_per_eV_per_atom_of_its_element": {"Ti 3d": 0.58, "Mn 3d": 0.7, "Ru 4d": 0.52, "Si 3p": 0.11}}, "ground_state": {"method": "r²SCAN", "program": "our DFT code", "energy_above_hull_meV_per_atom": 30, "magnetic_order": "ferrimagnetic"}, "notes_on_the_results": {"notes": ["Within 1.5 eV of the Fermi level the density of states, per eV and atom and averaged over about 0.1 eV, is highest (1.13) at the upper end of that range. Within 1.5 eV of the Fermi level it is lowest (0.47) at −0.05 eV."]}, "run_times": {"this_property": ["Our DFT code, r²SCAN single point with density of states (18 atoms, 264 k-points, 1,140-point k-mesh for the density of states, spin-polarised): 5.0 min on 16 vCPUs (AMD EPYC)."]}}